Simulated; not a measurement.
{"formula": "C4H14N2O11S2U", "space_group": "C2/c", "property": "orbital make-up of the electronic states", "method": {"name": "r²SCAN+rVV10, with Löwdin's projections of the states", "program": "our DFT code", "known_error": "In our tests on 61 crystals, our DFT code and VASP agreed within 0.05 eV on a centre and 1 point on a share nine times in ten, but another choice of orbitals often changes a share by 10 to 60% of itself, and typically moves a centre by 0.1 eV, or by 0.3 for an early metal's d and 0.7 for a metal's p."}, "notes": ["Our DFT code projects the states on free atoms' orbitals, made orthogonal by Löwdin's method, and our own script averages over energy, so counts and shares are approximate.", "A shell's centre is the mean energy of the middle 80% of its filled states, over all its element's atoms, and its marks are the means around their 10% and 90% points. Its count includes its share of the bonds, so a formally empty shell has one too.", "Energies are from the valence-band top, and states are counted down to −12 eV. A shell may have gaps between its marks, so its centre is a mean and needn't be a level. Weight in a distant band can pull a mark far out, and the centre too.", "In reality the 5f states of U are much changed by spin–orbit coupling and by correlation, which are left out, so their figures are only a rough guide.", "The shares of the highest filled and the lowest empty state are means over any states that are degenerate with them. Those within 0.3 eV can differ, since a flatter band nearby can outweigh that state.", "The rest of the states lies in shells that aren't named, such as most elements' outer s, or in no orbital, as between the atoms. Most metals' empty p shells aren't projected on, so their neighbours' counts and shares take in part of that weight.", "The d shell of U is wide enough to take in part of the neighbours' states, so its weight in the filled states can be too high.", "The remaining notes are on the crystal's structure and ground state.", "The gap in r²SCAN+rVV10 is typically 20 to 30% too narrow, by our tests.", "With spin–orbit coupling a gap in r²SCAN+rVV10 is usually too narrow, so it needn't be nearer the real one than the gap without."], "caution": "Some of these results are doubtful; see the notes after them.", "values": {"filled_shells": {"N 2p": {"electrons_per_atom": 3.6, "centre_eV": -6.71, "lower_mark_eV": -10.2, "upper_mark_eV": -2.8}, "H 1s": {"electrons_per_atom": 0.6, "centre_eV": -5.48, "lower_mark_eV": -9.6, "upper_mark_eV": -2.6}, "U 6d": {"electrons_per_atom": 1.7, "centre_eV": -3.67, "lower_mark_eV": -7.3, "upper_mark_eV": -2.1}, "U 5f": {"electrons_per_atom": 2.6, "centre_eV": -1.72, "lower_mark_eV": -4.3, "upper_mark_eV": -0.5}, "C 2p": {"electrons_per_atom": 2.9, "centre_eV": -4.67, "lower_mark_eV": -8.4, "upper_mark_eV": -2.5}, "O 2p": {"electrons_per_atom": 4.8, "centre_eV": -2.64, "lower_mark_eV": -6.6, "upper_mark_eV": -0.3}, "S 3p": {"electrons_per_atom": 1.2, "centre_eV": -5.86, "lower_mark_eV": -6.8, "upper_mark_eV": -3.5}}, "shares_within_0.3_eV_of_the_valence_band_top_percent": {"O 2p": 94, "U 5f": 3, "C 2p": 1, "N 2p": 1, "the rest": 2}, "shares_within_0.3_eV_of_the_conduction_band_bottom_percent": {"U 5f": 94, "O 2p": 4, "U 6d": 1, "the rest": 1}, "shares_of_the_highest_filled_state_percent": {"O 2p": 92, "U 5f": 5, "N 2p": 1, "the rest": 2}, "shares_of_the_lowest_empty_state_percent": {"U 5f": 98, "O 2p": 2, "the rest": 1}}, "structure": {"cell": {"a": 14.643, "b": 7.604, "c": 11.677, "beta": 105.85}, "sites": [["N", "8f", 0.2271, 0.0772, 0.0337], ["H", "8f", 0.026, 0.012, 0.6965], ["H", "8f", 0.12, 0.1962, 0.8996], ["H", "8f", 0.1777, 0.0063, 0.555], ["H", "8f", 0.1737, 0.2845, 0.1133], ["H", "8f", 0.184, 0.0268, 0.85], ["H", "8f", 0.2118, 0.4945, 0.9589], ["H", "8f", 0.2277, 0.3261, 0.7908], ["U", "4e", 0, 0.3801, 0.25], ["C", "8f", 0.1901, 0.1399, 0.9086], ["C", "8f", 0.243, 0.2264, 0.1199], ["O", "4e", 0, 0.06, 0.25], ["O", "8f", 0.0003, 0.2728, 0.4384], ["O", "8f", 0.0073, 0.3677, 0.6354], ["O", "8f", 0.0904, 0.1063, 0.6082], ["O", "8f", 0.1268, 0.3801, 0.2953], ["O", "8f", 0.149, 0.3897, 0.5647], ["S", "8f", 0.0651, 0.286, 0.562]], "relaxed_in": "r²SCAN+rVV10", "starting_structure": "a measured one from the Crystallography Open Database"}, "ground_state": {"method": "r²SCAN+rVV10", "program": "our DFT code", "energy_above_hull_meV_per_atom": 96, "magnetic_order": "none"}, "notes_on_the_results": {"notes": ["What a shell has below the lowest energy that is counted, as in the 2s bands of N, O and F, is left out, so its count can be short. That limit may run through a band here, so the marks and centres of N 2p may depend on it.", "The remaining notes are on the crystal's structure and ground state.", "The ground state's band edges weren't searched for again with spin–orbit coupling, so its gap with that may be too wide."]}, "run_times": {"this_property": ["Our DFT code, r²SCAN+rVV10 single point with density of states (68 atoms, 48 k-points, 405-point k-mesh for the density of states): 2.3 min on 16 vCPUs (AMD EPYC)."]}}